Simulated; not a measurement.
{"formula": "Y4SeS3", "space_group": "Pm-3m", "property": "relaxed structure and formation energy", "method": {"name": "r²SCAN", "program": "dft", "known_error": "On compounds other than oxides and halides in our tests, it missed measured formation enthalpies by 0.06 eV per atom and volumes by 1.6% on average. Its competing phases and elements may have used any of our builds. Put on one zero, their energies agreed within 0.13 meV per atom in nine of ten, but about one magnetic run in fifty ended in another state."}, "notes": ["A learned potential took the relaxation's first steps, and DFT finished it. No distortion of lower symmetry was looked for, except any that an order of spins or orbitals brings, so the crystal may be unstable against one.", "The hull is built from a list of measured and predicted phases of these elements, in the same method. Most of those were relaxed by a learned potential and then loosely by DFT, which in a few left the potential's cell as it was.", "In our tests the cohesive energies of 22 transition metals missed by 0.4 eV per atom on average, and a compound carries its elements' errors in proportion.", "The states at the Fermi level are averaged over about 0.1 eV.", "A label such as Y1 counts that element's sites, in the structure's order.", "The formation energy is relative to hcp Y (ferromagnetic in r²SCAN, unlike the real metal; the moments lower that metal by about 40 meV per Y atom), trigonal Se and orthorhombic S₈."], "values": {"formation_energy_eV_per_atom": -2.179, "energy_above_hull_meV_per_atom": 31, "cohesive_energy_eV_per_atom": 5.66, "band_gap_eV": 0.0, "states_at_fermi_level_per_eV_per_atom": 0.46, "unenhanced_sommerfeld_coefficient_mJ_per_K2_per_mol_of_atoms": 1.07, "density_g_per_cm3": 5.05, "volume_Å3_per_atom": 21.82, "magnetic_order": "none", "dimensions_of_bonding": 3, "is_polar": false, "nearest_neighbours_Å": {"Y–S": 2.79, "Y–Se": 2.79}, "neighbours": {"Y1": "6 S at 2.79 Å [YS₆ octahedron]", "Y2": "2 Se at 2.79 Å and 4 S at 2.79 Å [YSe₂S₄ octahedron]", "Se": "6 Y at 2.79 Å", "S": "6 Y at 2.79 Å"}, "shortest_distances_of_other_pairs_Å": {"Y–Y": 3.95}, "lowest_mixture_of_other_formulas": [{"formula": "YS", "space_group": "Fm-3m", "share_of_atoms": 0.5, "formation_energy_eV_per_atom": -2.264, "structure_is_from": "the Materials Project"}, {"formula": "Y2SeS", "space_group": "R3m", "share_of_atoms": 0.5, "formation_energy_eV_per_atom": -2.153, "structure_is_from": "Alexandria"}], "energy_above_that_mixture_meV_per_atom": 29}, "structure": {"cell": {"a": 5.589}, "sites": [["Y", "1a", 0, 0, 0], ["Y", "3c", 0, 0.5, 0.5], ["Se", "1b", 0.5, 0.5, 0.5], ["S", "3d", 0.5, 0, 0]], "relaxed_in": "r²SCAN", "before_relaxation": {"source": "a calculated one from the Alexandria database", "space_group": "Pm-3m", "cell": {"a": 5.607}, "sites": [["Y", "1a", 0, 0, 0], ["Y", "3c", 0, 0.5, 0.5], ["Se", "1b", 0.5, 0.5, 0.5], ["S", "3d", 0.5, 0, 0]]}}, "notes_on_the_results": {"notes": ["Through its 6 S, Y1 shares edges with 12 Y, and corners with 6 Y (Y–S–Y 180°). Through its 2 Se and 4 S, Y2 shares edges with 12 Y, and corners with 6 Y (Y–Se/S–Y 180°).", "The crystal lies 31 meV per atom above another structure of this formula, one from Alexandria in space group P6_3/mmc. That structure has a formation energy of −2.210 eV per atom and 21.9 Å³ per atom, and is listed with 16 atoms in its primitive cell. On its own mesh of k-points, that structure's gap is zero in r²SCAN.", "No lower state came from starting with parallel or opposed spins."]}, "run_times": {"relaxation_and_ground_state": ["The learned potential PET-MAD, first guess at the structure, which DFT may not use (8 atoms): 17 s on 4 vCPUs (AMD EPYC).", "r²SCAN single point, 10 runs: from 6 s (8 atoms, 54 k-points, spin-polarised) to 32 s (16 atoms, 128 k-points, spin-polarised, light settings) on 4 vCPUs, summing to 2.1 min.", "r²SCAN single point (16 atoms, 128 k-points, spin-polarised, light settings): 7 s on 16 vCPUs (Intel Xeon).", "r²SCAN relaxation (8 atoms, 256 k-points, 2 steps): 8 s on 4 vCPUs (AMD EPYC).", "r²SCAN single point with band energies (8 atoms, 256 k-points, bands at 68 k-points): 10 s on 4 vCPUs (AMD EPYC).", "Together these used 12 vCPU-minutes."]}}